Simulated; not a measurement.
{"step": "CH3CH* → CH3* + CH*", "face": "Ni(111)", "about": "Part of a network of reactions for the thermal atomic layer deposition of Ni on itself. The slab was cut from the crystal at rev-vdW-DF2's lattice (a = 3.497 Å), and is 6.1 Å thick, with its lowest 50% of atoms held. It's a magnet in rev-vdW-DF2, with up to 0.7 μB on an atom, and the learned potentials that proposed its structures take no spin. In rev-vdW-DF2's tests of this slab with Cl, CO and an adatom, a finer k-mesh than the energies' moved an energy of adsorption by up to 0.01 eV (0.8%), a wider cell (where the site was the same) by 0.007 eV (0.4%), and more held layers by 0.01 eV (0.6%), where the percentages are of those energies' mean size. r²SCAN+rVV10 makes the clean slab a stronger magnet than rev-vdW-DF2 does (0.81 μB an atom against 0.65), and can stand apart on it: counted from CH₄ and H₂, it puts a C atom 0.48 eV higher, against at most 0.13 on the pure metals without spin.", "method": "Plane-wave PAW DFT in our DFT code. rev-vdW-DF2 made the structures and vibrations, from starts that learned potentials proposed, and r²SCAN+rVV10, optB88-vdW and RPBE are single points on those structures. optB88-vdW is close kin to rev-vdW-DF2, so their agreement shows little, and RPBE has no dispersion, so it binds large fragments too weakly. A star marks what is adsorbed. Each fragment is alone in its cell on a clean face, where a film that grows is crowded and rough. Energies are electronic, with no zero-point energy unless they say so. The slab is Ni64, with its lowest 32 atoms held, in a cell of 0.85 nm² by 22.5 Å, with a dipole correction. Its k-mesh is 2×2 shifted for structures and 3×3 shifted for energies, which are extrapolated from a Gaussian smearing of 0.2 eV. Each energy had a search for lower electronic states. rev-vdW-DF2's also tested for a magnet, and the other methods have spin only where it found one. Wavenumbers are with the slab held still, so by the reduced mass the stretch of a bond to one of its atoms is too low, by up to about half where that atom is much the lighter. Reactants and products are each at their lowest found, and apart, from runs that aren't among those timed here. Atoms count as bonded within 1.22 times the sum of their covalent radii plus 0.1 Å, and hollows of different stacking aren't told apart.", "search": "The learned potential PET-MAD began 18 scans and 40 guesses with the bonds half made, and refined the lowest, which it also tried at 24 other places. Another learned potential climbed from 32 copies of the lowest tops. DFT tried 2 of the lowest paths, and a lower one may exist. Moves between sites and conformers are taken to be faster than the step. One calculator jumped between all these structures, which is the likely cause of any warning on its trajectory's energy.", "known_errors": ["Against 15 barriers of small molecules on Ru, Rh, Ir and NiAl, derived from measurements (three are those of functionals that match molecular beams, one of them RPBE), the mean absolute error was 0.41 eV (46% of the mean size) in rev-vdW-DF2, 0.50 (55%) in r²SCAN+rVV10, 0.35 (39%) in optB88-vdW and 0.16 (18%) in RPBE. On average rev-vdW-DF2 put the 7 from the gas 0.56 eV (77%) too low, the 5 splittings on the surface 0.29 eV (31%) too low and the 3 recombinations 0.28 eV (22%) too high. In rev-vdW-DF2, 29 differences between them of over 0.2 eV (0.87 on average) were 58% off, and 86% had the right sign. So rev-vdW-DF2 missed our pass mark (0.2 eV and 25%, with differences under 50% off and 85% right in sign). RPBE met it. Trends between faces are barely tested. No measured case had a halogen, a precursor or a large ligand, or was on Mo or a silicide.", "A random 162 steps were searched again on PET-MAD alone, about three times as hard and from another seed. In rev-vdW-DF2 its top was over 0.1 eV lower (about 14% of a typical barrier) in 24, and that much higher in 11. Only 10 of the lower ones were converged saddles that lead to the products, and those were at most 0.5 eV lower.", "As a test of the program alone, VASP made r²SCAN+rVV10 single points on the same structures for 1099 steps of smaller fragments without spin. Its barriers differed from our DFT code's by a mean 0.004 eV (0.6% of their mean size), and by at most 0.03."], "outcome": "The top is a saddle that was converged on DFT's forces, with a negative curvature along its mode. DFT relaxations from its two sides gave the structures before and after it. Those could stop at 0.05 eV/Å, so either may be a shelf and no true minimum.", "top_above_the_reactants_eV": {"rev-vdW-DF2": 0.94, "r²SCAN+rVV10": 1.04, "optB88-vdW": 0.93, "RPBE": 1.02, "range": "0.11 eV, 11% of their mean size (0.11 eV without RPBE)"}, "reaction_energy_eV": {"rev-vdW-DF2": -0.06, "r²SCAN+rVV10": -0.09, "optB88-vdW": -0.02, "RPBE": 0.15, "range": "0.24 eV, of values near zero (0.07 eV without RPBE)", "signs": "differ, but only by RPBE's"}, "rates": {"about": "By transition-state theory, at kT/h over the highest in free energy of the top and the two sides, with no tunnelling, diffusion or count of equivalent paths. Where two fragments meet, a constant is per site, and is to be multiplied by both coverages. The adsorbate's atoms vibrate harmonically on a rigid slab, with imaginary modes and those under 50 cm⁻¹ raised to that, which understates the entropy of what is loosely bound.", "°C": [200, 300, 400], "forward": {"rev-vdW-DF2_zero_point_change_to_the_top_eV": -0.04, "rev-vdW-DF2_prefactor_over_the_top_at_300_°C_per_s": "4.4e+12", "log10_rate_constant_per_s": {"rev-vdW-DF2": [3.0, 4.8, 6.0], "r²SCAN+rVV10": [2.0, 3.9, 5.2], "optB88-vdW": [3.1, 4.8, 6.0], "RPBE": [2.2, 4.1, 5.4], "range": [1.1, 0.9, 0.8], "range_without_RPBE": [1.1, 0.9, 0.8]}}, "backward": {"rev-vdW-DF2_zero_point_change_to_the_top_eV": 0.06, "rev-vdW-DF2_prefactor_over_the_top_at_300_°C_per_s": "1.3e+13", "log10_rate_constant_per_s": {"rev-vdW-DF2": [1.8, 3.8, 5.2], "r²SCAN+rVV10": [0.5, 2.7, 4.3], "optB88-vdW": [2.4, 4.2, 5.6], "RPBE": [3.2, 4.9, 6.2], "range": [2.7, 2.2, 1.9], "range_without_RPBE": [1.9, 1.5, 1.3]}}}, "in_rev-vdW-DF2": {"apart": {"CH3CH*": "C to 3 Ni; H to 1 Ni", "CH3*": "C to 3 Ni", "CH*": "C to 3 Ni"}, "along_the_path": {"before": {"eV_against_the_top_on_the_structures_mesh": -0.94, "parting_C1–C3_Å": 1.52, "bonded": "C to 3 Ni; H to 1 Ni"}, "top": {"eV_against_the_top_on_the_structures_mesh": 0.0, "parting_C1–C3_Å": 1.99, "bonded": "C to 3 Ni; C to 1 Ni"}, "after": {"eV_against_the_top_on_the_structures_mesh": -0.68, "parting_C1–C3_Å": 2.87, "bonded": "C to 3 Ni; C to 2 Ni; H to 1 Ni"}}, "at_the_top": {"bonds_to_the_slab_Å": {"C1–Ni(s)": [1.86, 1.87, 1.88], "C3–Ni(s)": [2.08]}, "own_bonds_Å": {"C1–H2": 1.1, "C3–H4": 1.09, "C3–H5": 1.09, "C3–H6": 1.11}, "bader_charge_e": -0.39, "bader_charges_e": {"C1": -0.43, "H2": 0.08, "C3": -0.15, "H4": 0.04, "H5": 0.04, "H6": 0.03}, "work_function_eV": {"clean": 5.33, "with_it": 4.76}, "d_band_centre_of_the_bonded_atoms_when_clean_eV": -1.46, "moment_of_the_cell_μB": {"clean": 41.45, "with_it": 40.01}, "largest_move_of_a_slab_atom_Å": 0.25, "wavenumbers_cm-1": "384i 93 225 308 359 401 529 583 730 805 1002 1164 1374 1386 2834 2989 3007 3078", "structure_Å": "C1 0.00 0.00 1.29; H2 -0.46 -0.27 2.25; C3 1.49 0.84 2.31; H4 1.74 -0.07 2.87; H5 0.83 1.51 2.88; H6 2.43 1.38 2.09; Ni(s) 1.32 0.77 0.24; Ni(s) 0.07 -1.41 0.06; Ni(s) -1.19 0.77 0.06"}}, "run_times": ["a search for a fragment's poses with the learned potential PET-MAD (70 atoms): 127 s on 16 vCPUs (AMD EPYC).", "a search for a step's saddles with the learned potential PET-MAD (70 atoms): 1,598 s on 16 vCPUs (Intel Xeon).", "rev-vdW-DF2 search for a saddle and its ends in our DFT code, with the learned potential PET-MAD choosing the steps (70 atoms): 1,048 s on 16 vCPUs (AMD EPYC).", "rev-vdW-DF2 relaxation of a slab in our DFT code (64 atoms): 78 s on 16 vCPUs (AMD EPYC).", "rev-vdW-DF2 single point on a slab in our DFT code, with a search for lower electronic states, 3 runs (64 to 70 atoms): 145 to 203 s each on 16 vCPUs (AMD EPYC, Intel Xeon).", "r²SCAN+rVV10 single point on a slab in our DFT code, with a search for lower electronic states, 2 runs (64 to 70 atoms): 466 to 550 s each on 16 vCPUs (AMD EPYC, Intel Xeon).", "optB88-vdW single point on a slab in our DFT code, with a search for lower electronic states, 2 runs (64 to 70 atoms): 158 to 162 s each on 16 vCPUs (AMD EPYC).", "RPBE single point on a slab in our DFT code, with a search for lower electronic states, 2 runs (64 to 70 atoms): 132 to 316 s each on 16 vCPUs (AMD EPYC, Intel Xeon).", "searches for saddles and their ends with a learned potential, and not DFT (70 atoms): 7 s on one shared H100.", "rev-vdW-DF2 force constants of an adsorbate by finite differences in our DFT code (70 atoms): 601 s on 16 vCPUs (AMD EPYC)."]}